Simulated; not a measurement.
{"formula": "CsK4CuSb2", "space_group": "R-3m", "property": "Mössbauer parameters", "of": {"nucleus": "121Sb"}, "method": {"name": "r²SCAN+rVV10", "program": "dft", "known_error": "In our tests its isomer shifts missed 16 measured ones by 0.5 mm/s on average, and its quadrupole couplings missed 83 measured ones of various elements, three of them Sb's, by 10% in the median."}, "notes": ["The parameters are for atoms at rest. Velocities are for the γ ray of 37.13 keV. The coupling is eQVzz, for the ground level's tabulated quadrupole moment Q of −543 mb (Stone, IAEA, INDC(NDS)-0833, 2021).", "The isomer shift is against InSb, from the density at the nucleus by a straight line that is fitted to the measured shifts of 16 sites. In our tests that line put InSb itself at +0.47 mm/s, and not at zero. How well it ranks similar crystals hasn't been tested.", "Spin–orbit coupling is left out, which can move the gradients at and beside Sb. In our tests it moved some heavy elements' by next to nothing, and Bi's in Bi₂Se₃ by over half.", "The remaining notes are on the crystal's structure and ground state.", "The gap in r²SCAN+rVV10 is typically 20 to 30% too narrow, by our tests.", "With spin–orbit coupling a gap in r²SCAN+rVV10 is usually too narrow, so it needn't be nearer the real one than the gap without."], "structure": {"cell": {"a": 5.956, "c": 28.377}, "sites": [["Cs", "3a", 0, 0, 0], ["K", "6c", 0, 0, 0.1374], ["K", "6c", 0, 0, 0.2821], ["Cu", "3b", 0, 0, 0.5], ["Sb", "6c", 0, 0, 0.4131]], "relaxed_in": "r²SCAN+rVV10", "starting_structure": "a calculated one from the Open Quantum Materials Database"}, "values": {"sites": {"Sb": {"isomer_shift_mm_per_s": 1.24, "quadrupole_coupling_mm_per_s": -0.5, "Vzz_1e21_V_per_m2": 1.15, "asymmetry": 0, "Vzz_axis": "along c (towards a neighbouring Cu)"}}}, "ground_state": {"method": "r²SCAN+rVV10", "program": "dft", "energy_above_hull_meV_per_atom": 10, "magnetic_order": "none"}, "notes_on_the_results": {"notes": ["By Löwdin's projections, Sb's valence shell holds 1.68 s and 4.51 p electrons, of which the p orbital along the axis of Vzz holds 1.43 electrons, and the two across it 1.54 each on average. These counts move charge from anions to cations, so they compare only between sites with like neighbours, and to about 0.03 electron. In our tests an imbalance of under 0.2 electron followed the gradient poorly. In a few test crystals an s electron was worth about −19 mm/s of shift, and a p electron +1."]}, "run_times": {"this_property": ["r²SCAN+rVV10 single point with electric field gradients (8 atoms, 196 k-points): 35 s on 4 vCPUs (Intel Xeon).", "r²SCAN+rVV10 single point (8 atoms, 196 k-points): 43 s on 4 vCPUs (Intel Xeon).", "Together these used 5.2 vCPU-minutes."]}}